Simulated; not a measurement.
{"material": "amorphous Lu₀.₈Hf₀.₂O₁.₆ on monolayer WS₂", "family": "amorphous insulators on monolayer channels", "design": {"channel": "WS2", "host": "Lu", "guest": "Hf", "share": 0.2, "nitrogen": 0}, "what": "one periodic stack of partly crystallised Lu₀.₈Hf₀.₂O₁.₆ and monolayer WS₂, with two interfaces", "formula": "Hf8Lu32W12H8O68S24", "method": "A stack is periodic, with one perfect trigonal prismatic sheet of 12 formula units between the two faces of a film of the insulator. The film was melted and quenched alone by the learned potential PET-MAD, with every mass set to 25 u, and four hydrogens on each face, which extra anions balance (two H₂O in an oxide). Restraints kept it within 21 Å, the anions apart, and each hydrogen on an anion near its face. That potential, with D3's dispersion, laid the sheet on the film and set the stack's height. Then r²SCAN+rVV10 relaxed its atoms for up to about eight steps at Γ, and r²SCAN at one other k-point lined up the sheet and the film's middle by the potentials at their atoms. The insulator's edges are medians over 6 cells of the glass alone, which PET-MAD quenched and r²SCAN relaxed. They are from PBE0 with 1/ε∞ of exact exchange, in one snapshot of PET-MAD's zero-point and 300 K vibrations. The sheet is cut from the 2H crystal, as r²SCAN+rVV10 relaxes that. Its edges are the free sheet's in HSE06, each moved as spin–orbit coupling moves r²SCAN's. The code is our DFT code, but for the crystal, the spin–orbit shifts and the glass's ε∞, which are VASP's.", "check_against_measurements": {"summary": "This method failed its check, against 20 barriers for holes by photoemission on MoS₂ and WS₂ of one or more layers. A change of insulator was 1.31 eV off (root mean square), where 0.5 was allowed and predicting no change gives 1.28. The values were 1.0 eV off, and the worst, one each of TiO₂ and ZnO, 2.5 eV. Three changes of channel on silica were 0.95 eV off, against 0.57. Six conduction edges by internal photoemission were from 0.4 eV too low to 1.4 eV too high. These figures are from before hydrogen was tethered to the anions in the melt. The channel's gap, which the barrier for electrons subtracts, is unchecked, as are the density, the permittivity and the bonds.", "properties": {}}, "caveats": ["The barriers rest on the dipoles of the film's faces, which the potential and the assumed amount of hydrogen set, and the standard errors leave that out. The potential feels no long-range field, and nothing keeps a film unpolarised. So a stack's barriers are for the film's middle, between faces whose own can differ by 2 eV. An insulator that is grown on a sheet may meet it quite differently, and its screening of the sheet's gap isn't included.", "A stack has a gap if r²SCAN gives it over 0.3 eV at its one k-point. The others are averaged in, and the mean is unsound if they are the majority.", "By our own rule, a cell is partly crystallised if its cations' strongest Bragg peak is over half a perfect crystal's. Glassy ones have 0.15 to 0.4 of it, and some lie between.", "The hybrid's gaps of these glasses can miss those of real films by about 2 eV either way. Silica's is 9.9 eV against a measured 8.9 (Afanas'ev and Stesmans, 2000).", "The quick quench leaves defects in some films, such as molecules of water, or silicon with under four anions."], "this_stack": {"electron_barrier_ev": 2.748, "hole_barrier_ev": 0.976, "r2scan_gap_at_one_k_point_ev": 1.981}, "mean_of_all_stacks": {"electron_barrier_ev": 2.719, "hole_barrier_ev": 1.005, "percent_with_a_gap": 100.0}, "partly_crystallised": true, "strongest_bragg_peak_of_the_cations": 0.699, "closest_pair_across_without_hydrogen": {"atoms": "S–O", "angstrom": 3.0}, "hydrogens_on_no_anion": 0, "oxygens_with_two_or_more_hydrogens": 1, "quench_ps": 14.1, "structure_from_learned_potential": {"lattice_angstrom": [[10.97, 0.0, 0.0], [-5.485, 9.5, 0.0], [0.0, 0.0, 24.235]], "sites_fractional": [["W", 0.1661, 0.6489, 0.0606], ["S", 0.8308, 0.3145, 0.997], ["S", 0.8314, 0.3163, 0.1262], ["W", 0.3319, 0.9825, 0.0613], ["S", 0.9974, 0.6488, 0.997], ["S", 0.9979, 0.649, 0.1226], ["W", 0.1644, 0.1495, 0.062], ["S", 0.8287, 0.8156, 0.9976], ["S", 0.832, 0.8157, 0.126], ["W", 0.3311, 0.4827, 0.0621], ["S", 0.9981, 0.1486, 0.9976], ["S", 0.998, 0.1493, 0.1264], ["W", 0.4976, 0.8157, 0.0618], ["S", 0.1647, 0.4813, 0.9969], ["S", 0.164, 0.4836, 0.1259], ["W", 0.4983, 0.3163, 0.0622], ["S", 0.1655, 0.9843, 0.9972], ["S", 0.1635, 0.9799, 0.1248], ["W", 0.6638, 0.6484, 0.062], ["S", 0.3313, 0.3158, 0.9978], ["S", 0.3312, 0.3161, 0.1268], ["W", 0.8309, 0.9826, 0.0621], ["S", 0.4975, 0.6489, 0.9975], ["S", 0.4977, 0.6497, 0.1266], ["W", 0.6645, 0.1491, 0.062], ["S", 0.3321, 0.8167, 0.9966], ["S", 0.3298, 0.8154, 0.1257], ["W", 0.8289, 0.4803, 0.061], ["S", 0.4984, 0.1501, 0.9974], ["S", 0.4972, 0.1487, 0.1263], ["W", 0.9968, 0.8166, 0.0605], ["S", 0.6634, 0.4822, 0.997], ["S", 0.6655, 0.4829, 0.1263], ["W", 0.9977, 0.3156, 0.0618], ["S", 0.6645, 0.9826, 0.9976], ["S", 0.6639, 0.9824, 0.1265], ["O", 0.7425, 0.6235, 0.6125], ["O", 0.4412, 0.6891, 0.3546], ["Lu", 0.6858, 0.9248, 0.7812], ["O", 0.641, 0.4905, 0.499], ["O", 0.1613, 0.2894, 0.3439], ["O", 0.2154, 0.2106, 0.4467], ["O", 0.9045, 0.0372, 0.8138], ["O", 0.0235, 0.6757, 0.2438], ["Lu", 0.9582, 0.4204, 0.4306], ["Lu", 0.6763, 0.2467, 0.7696], ["Lu", 0.3256, 0.2266, 0.7545], ["Lu", 0.0288, 0.587, 0.7731], ["O", 0.9812, 0.7281, 0.3417], ["O", 0.9658, 0.2497, 0.6357], ["Lu", 0.2913, 0.4862, 0.3872], ["Lu", 0.1259, 0.8912, 0.285], ["Lu", 0.9827, 0.246, 0.7746], ["O", 0.2221, 0.0723, 0.5475], ["Lu", 0.5799, 0.4117, 0.4047], ["O", 0.6997, 0.2884, 0.6792], ["Hf", 0.5846, 0.5337, 0.7899], ["Lu", 0.7511, 0.0564, 0.4499], ["O", 0.0383, 0.7564, 0.5569], ["O", 0.3674, 0.2903, 0.6701], ["O", 0.883, 0.3685, 0.7946], ["O", 0.0058, 0.835, 0.8922], ["Lu", 0.0217, 0.9262, 0.8164], ["Lu", 0.3083, 0.082, 0.6297], ["O", 0.6567, 0.9235, 0.6256], ["O", 0.0991, 0.1803, 0.7193], ["Hf", 0.9356, 0.5385, 0.3102], ["Lu", 0.8959, 0.7545, 0.4139], ["O", 0.3041, 0.9009, 0.3062], ["O", 0.4702, 0.2355, 0.4648], ["O", 0.8178, 0.7667, 0.5049], ["O", 0.0654, 0.5066, 0.3497], ["O", 0.0144, 0.3779, 0.5097], ["O", 0.9304, 0.5974, 0.464], ["O", 0.7858, 0.8501, 0.7091], ["Hf", 0.0462, 0.129, 0.3973], ["Lu", 0.9018, 0.0484, 0.6711], ["Hf", 0.3742, 0.946, 0.7774], ["Lu", 0.1842, 0.7473, 0.6202], ["O", 0.1255, 0.8932, 0.6598], ["O", 0.9609, 0.7443, 0.771], ["O", 0.5431, 0.3284, 0.7814], ["O", 0.5161, 0.6762, 0.5632], ["Lu", 0.6361, 0.2549, 0.5185], ["O", 0.8014, 0.3305, 0.2744], ["O", 0.6252, 0.9834, 0.3641], ["O", 0.6822, 0.0893, 0.53], ["Lu", 0.355, 0.6233, 0.757], ["O", 0.3674, 0.4306, 0.7842], ["O", 0.9904, 0.602, 0.6829], ["Lu", 0.5966, 0.3986, 0.6504], ["Lu", 0.3965, 0.8506, 0.3657], ["O", 0.2147, 0.3354, 0.5709], ["O", 0.7048, 0.5782, 0.8557], ["O", 0.7823, 0.1161, 0.7286], ["O", 0.9226, 0.2156, 0.3994], ["O", 0.7707, 0.4433, 0.3632], ["O", 0.5638, 0.0424, 0.8122], ["Lu", 0.3111, 0.2398, 0.3117], ["Lu", 0.58, 0.038, 0.6697], ["Lu", 0.3542, 0.2924, 0.5199], ["Hf", 0.6545, 0.8023, 0.3572], ["Lu", 0.6749, 0.2089, 0.3492], ["O", 0.9571, 0.0052, 0.594], ["O", 0.2889, 0.7424, 0.5424], ["O", 0.71, 0.7839, 0.2828], ["Hf", 0.02, 0.9409, 0.5291], ["O", 0.5595, 0.7061, 0.7964], ["O", 0.6648, 0.5666, 0.7134], ["O", 0.9494, 0.0617, 0.4845], ["O", 0.2178, 0.1011, 0.242], ["O", 0.0897, 0.9011, 0.4538], ["O", 0.1311, 0.4554, 0.7374], ["O", 0.2441, 0.0264, 0.8009], ["Hf", 0.5938, 0.659, 0.4903], ["O", 0.4048, 0.95, 0.613], ["O", 0.9926, 0.6074, 0.866], ["O", 0.8572, 0.9298, 0.386], ["O", 0.7201, 0.2445, 0.4367], ["O", 0.4764, 0.2001, 0.3548], ["Lu", 0.2108, 0.3861, 0.6614], ["Lu", 0.9914, 0.2062, 0.5528], ["O", 0.2475, 0.7368, 0.7865], ["Lu", 0.302, 0.0709, 0.4208], ["O", 0.1945, 0.582, 0.4455], ["O", 0.3465, 0.9097, 0.4393], ["Lu", 0.1634, 0.749, 0.4781], ["O", 0.6659, 0.6534, 0.4061], ["O", 0.4935, 0.2597, 0.5809], ["Lu", 0.9088, 0.7428, 0.6883], ["O", 0.5952, 0.8351, 0.4667], ["O", 0.3944, 0.4978, 0.4718], ["O", 0.1585, 0.0466, 0.3519], ["O", 0.143, 0.5303, 0.6139], ["O", 0.8009, 0.416, 0.5719], ["O", 0.4409, 0.4315, 0.3529], ["O", 0.4868, 0.8674, 0.7275], ["O", 0.4251, 0.0833, 0.7142], ["Lu", 0.2362, 0.5262, 0.5302], ["Lu", 0.5187, 0.8792, 0.5524], ["Lu", 0.919, 0.4108, 0.6407], ["Lu", 0.6102, 0.7135, 0.6495], ["O", 0.4016, 0.5849, 0.6766], ["Hf", 0.8316, 0.5987, 0.5403], ["H", 0.8199, 0.2986, 0.2399], ["H", 0.0267, 0.6552, 0.2051], ["H", 0.2263, 0.1163, 0.2029], ["H", 0.6548, 0.73, 0.2519], ["H", 0.9276, 0.8129, 0.9163], ["H", 0.0034, 0.7012, 0.8804], ["H", 0.998, 0.556, 0.8971], ["H", 0.784, 0.5656, 0.8631]]}, "structure_after_r2scan": {"lattice_angstrom": [[10.97, 0.0, 0.0], [-5.485, 9.5, 0.0], [0.0, 0.0, 24.235]], "sites_fractional": [["W", 0.1491, 0.6037, 0.0595], ["S", 0.8147, 0.2696, 0.9948], ["S", 0.8154, 0.2702, 0.1245], ["W", 0.3152, 0.9372, 0.0601], ["S", 0.9811, 0.6035, 0.9955], ["S", 0.9805, 0.6025, 0.1231], ["W", 0.1485, 0.1035, 0.0598], ["S", 0.8139, 0.7701, 0.9956], ["S", 0.8152, 0.7705, 0.1248], ["W", 0.3152, 0.4376, 0.0596], ["S", 0.9819, 0.1031, 0.9949], ["S", 0.9821, 0.104, 0.1247], ["W", 0.482, 0.7706, 0.06], ["S", 0.1485, 0.437, 0.9947], ["S", 0.1484, 0.4373, 0.1244], ["W", 0.482, 0.2706, 0.0598], ["S", 0.1495, 0.9375, 0.9952], ["S", 0.1475, 0.9359, 0.1246], ["W", 0.6481, 0.6034, 0.06], ["S", 0.315, 0.2703, 0.995], ["S", 0.3156, 0.2715, 0.1242], ["W", 0.8151, 0.9373, 0.06], ["S", 0.4822, 0.6043, 0.995], ["S", 0.4817, 0.6038, 0.1247], ["W", 0.6483, 0.1035, 0.0599], ["S", 0.3158, 0.7712, 0.995], ["S", 0.3149, 0.7701, 0.1247], ["W", 0.8136, 0.4356, 0.0595], ["S", 0.4816, 0.1036, 0.9951], ["S", 0.482, 0.104, 0.1248], ["W", 0.9816, 0.7711, 0.0596], ["S", 0.6479, 0.437, 0.9948], ["S", 0.6482, 0.4366, 0.1248], ["W", 0.982, 0.2703, 0.0596], ["S", 0.6485, 0.9371, 0.9951], ["S", 0.6485, 0.9372, 0.1248], ["O", 0.7467, 0.6332, 0.6134], ["O", 0.4546, 0.6919, 0.3554], ["Lu", 0.6833, 0.9422, 0.7829], ["O", 0.6502, 0.5052, 0.4983], ["O", 0.1685, 0.3004, 0.341], ["O", 0.2253, 0.2268, 0.4428], ["O", 0.8987, 0.0559, 0.8159], ["O", 0.0571, 0.6879, 0.244], ["Lu", 0.9565, 0.4321, 0.4281], ["Lu", 0.6737, 0.2627, 0.7711], ["Lu", 0.3252, 0.2438, 0.7555], ["Lu", 0.0279, 0.6032, 0.7727], ["O", 0.9743, 0.7331, 0.337], ["O", 0.9661, 0.2657, 0.6353], ["Lu", 0.3007, 0.491, 0.3888], ["Lu", 0.1501, 0.8962, 0.292], ["Lu", 0.9802, 0.2624, 0.7753], ["O", 0.2232, 0.0876, 0.5483], ["Lu", 0.592, 0.4239, 0.4051], ["O", 0.701, 0.309, 0.6805], ["Hf", 0.5816, 0.5529, 0.7903], ["Lu", 0.7579, 0.0666, 0.4494], ["O", 0.0423, 0.7717, 0.5597], ["O", 0.365, 0.3059, 0.6711], ["O", 0.8806, 0.3854, 0.7964], ["O", 0.9882, 0.8522, 0.8889], ["Lu", 0.0168, 0.945, 0.8109], ["Lu", 0.3103, 0.099, 0.6294], ["O", 0.6593, 0.9402, 0.6277], ["O", 0.0958, 0.1935, 0.7216], ["Hf", 0.9409, 0.5449, 0.3088], ["Lu", 0.9058, 0.7667, 0.4129], ["O", 0.309, 0.8972, 0.3315], ["O", 0.4758, 0.2503, 0.4642], ["O", 0.824, 0.781, 0.505], ["O", 0.0672, 0.5144, 0.3504], ["O", 0.0447, 0.4003, 0.5004], ["O", 0.9418, 0.6142, 0.4647], ["O", 0.7907, 0.8684, 0.7114], ["Hf", 0.0525, 0.1415, 0.3954], ["Lu", 0.8973, 0.0631, 0.67], ["Hf", 0.373, 0.9633, 0.7781], ["Lu", 0.1885, 0.7599, 0.6233], ["O", 0.131, 0.9103, 0.6616], ["O", 0.9566, 0.7568, 0.7698], ["O", 0.5443, 0.3491, 0.7838], ["O", 0.5263, 0.6954, 0.5628], ["Lu", 0.6378, 0.2647, 0.5192], ["O", 0.8061, 0.3343, 0.2749], ["O", 0.6299, 0.9892, 0.3679], ["O", 0.6983, 0.1065, 0.5306], ["Lu", 0.3534, 0.6416, 0.7566], ["O", 0.3656, 0.4486, 0.7842], ["O", 0.9938, 0.6195, 0.6831], ["Lu", 0.5941, 0.4144, 0.6525], ["Lu", 0.3979, 0.8326, 0.3905], ["O", 0.2189, 0.3512, 0.5715], ["O", 0.7045, 0.6042, 0.8573], ["O", 0.7796, 0.1334, 0.7294], ["O", 0.9243, 0.2251, 0.3968], ["O", 0.7817, 0.4515, 0.3637], ["O", 0.5611, 0.0586, 0.8142], ["Lu", 0.3212, 0.2505, 0.3112], ["Lu", 0.5813, 0.0559, 0.6708], ["Lu", 0.3554, 0.3043, 0.5185], ["Hf", 0.6636, 0.8156, 0.3557], ["Lu", 0.6779, 0.2107, 0.3499], ["O", 0.9596, 0.0226, 0.5935], ["O", 0.2945, 0.755, 0.548], ["O", 0.7168, 0.8033, 0.2797], ["Hf", 0.0216, 0.9575, 0.5288], ["O", 0.5557, 0.7243, 0.7985], ["O", 0.6534, 0.5849, 0.713], ["O", 0.9584, 0.08, 0.4841], ["O", 0.2568, 0.0983, 0.2427], ["O", 0.0982, 0.9169, 0.4536], ["O", 0.1287, 0.4723, 0.7374], ["O", 0.2415, 0.0426, 0.8014], ["Hf", 0.6027, 0.6738, 0.4898], ["O", 0.4105, 0.9716, 0.613], ["O", 0.997, 0.6313, 0.8651], ["O", 0.8652, 0.9415, 0.3869], ["O", 0.7249, 0.2569, 0.4374], ["O", 0.4852, 0.2123, 0.3538], ["Lu", 0.2104, 0.4001, 0.6616], ["Lu", 0.9936, 0.2273, 0.5512], ["O", 0.2456, 0.754, 0.7863], ["Lu", 0.3149, 0.0807, 0.4184], ["O", 0.2348, 0.6371, 0.4406], ["O", 0.3722, 0.9442, 0.4573], ["Lu", 0.1727, 0.7723, 0.4844], ["O", 0.6759, 0.6667, 0.4061], ["O", 0.4977, 0.2786, 0.5812], ["Lu", 0.9126, 0.7606, 0.6861], ["O", 0.5921, 0.845, 0.4653], ["O", 0.4014, 0.5111, 0.4734], ["O", 0.1635, 0.0568, 0.3499], ["O", 0.1409, 0.5407, 0.6133], ["O", 0.8142, 0.4271, 0.5679], ["O", 0.4485, 0.4389, 0.354], ["O", 0.4851, 0.885, 0.7285], ["O", 0.4289, 0.1045, 0.7161], ["Lu", 0.2516, 0.5461, 0.5303], ["Lu", 0.5237, 0.8971, 0.5522], ["Lu", 0.9188, 0.4262, 0.6417], ["Lu", 0.61, 0.7273, 0.6501], ["O", 0.3992, 0.6039, 0.6758], ["Hf", 0.8375, 0.6108, 0.5404], ["H", 0.8314, 0.2952, 0.2444], ["H", 0.0882, 0.6657, 0.2105], ["H", 0.2762, 0.1075, 0.2039], ["H", 0.6556, 0.7395, 0.252], ["H", 0.8896, 0.8028, 0.8985], ["H", 0.0019, 0.7226, 0.8788], ["H", 0.0012, 0.5796, 0.8963], ["H", 0.7748, 0.5766, 0.8624]]}, "definitions": "The barrier for holes is the channel's valence edge less the insulator's, and that for electrons is the insulator's conduction edge less the channel's. By our own rule, the glass's valence edge passes over one filled level for every 20 anions, which in oxides usually puts it 0.2 to 0.7 eV under the highest, and with nitrogen can put it further. Its conduction edge passes over up to as many empty levels that are spread over fewer than ten atoms.", "run_times": ["r²SCAN and HSE06 on the channel in our DFT code, 2 runs (3 to 12 atoms): 22 to 28 s each on 16 vCPUs (AMD EPYC, Intel Xeon).", "melt, quench and vibrations of the glass with PET-MAD, 6 runs (104 atoms): 2,492 to 2,646 s each on 4 vCPUs (AMD EPYC).", "r²SCAN relaxation of the glass in our DFT code, 6 runs (104 atoms): 141 to 782 s each on 16 vCPUs (AMD EPYC, Intel Xeon).", "levels of the glass in our DFT code, once with HSE06 and twice with dielectric-dependent PBE0, 6 runs (104 atoms): 577 to 1,160 s each on 16 vCPUs (AMD EPYC, Intel Xeon).", "melt and quench of the film with PET-MAD, 16 runs (116 atoms): 1,221 to 2,185 s each on 4 vCPUs (AMD EPYC, Intel Xeon).", "relaxation of the sheet on the film with PET-MAD and D3, 16 runs (152 atoms): 418 to 865 s each on 4 vCPUs (AMD EPYC).", "r²SCAN+rVV10 relaxation of the stack in our DFT code, 15 runs (152 atoms): 86 to 176 s each on 16 vCPUs (AMD EPYC).", "r²SCAN+rVV10 relaxation of the stack in our DFT code, with no result as it stopped with an error, 2 runs: 186 to 272 s each on 16 vCPUs (AMD EPYC)."]}